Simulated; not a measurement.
{"film": "amorphous In–Ga–Zn oxide (In:Ga:Zn = 1:3:2)", "defect": "an added H₂ molecule", "series": "H₂ molecules in amorphous In–Ga–Zn oxide (In:Ga:Zn = 1:3:2), from site to site", "method": "Plane-wave PAW DFT in our DFT code, at the one k-point (¼, ¼, ¼) and at the film's own fixed lattice. r²SCAN found the structures, with the middle of a smooth cutoff at 330 eV in the searches and then at 540 eV. HSE06, DD-PBE0 and HISS are single points at those structures, at 510 eV. DD-PBE0 has 1/ε∞ = 0.294 of exact exchange, by the film's calculated ε∞, and HISS is a double range-separated hybrid. An even number of electrons was relaxed without spin, and then tested for a lower magnetic state in r²SCAN, but in the hybrids only at saddles with a narrow gap. \"HSE06, relaxed\" is no single point, but has each structure converged again in HSE06. At each charge DFT relaxed starting structures about the site, and for a full shell that stayed there a learned potential proposed more. The lowest form at the site was taken, which needn't be the lowest in the cell. Where hops were searched, it then settled, step by step, into any lower minimum that it reaches with its electrons kept, either over less than 0.2 eV or, if that minimum is no hop away, by a way no higher than its lowest hop. Values are for the settled form unless they say otherwise. Only intact H₂ was searched, and a split pair may lie lower. Its turning is treated as a harmonic vibration, which is crude in a wide void. A formation energy has the Fermi level at the conduction edge, counts O from ½O₂ and H from ½H₂ at rest, and has Kumagai and Oba's correction for a charge's images. A level (q/q′) is the Fermi level at which those charges tie. Levels are counted from the same method's conduction edge in the perfect cell, with its atoms at rest, so a negative one is in the gap and a positive one in the band. That edge is at Γ, from a 2×2×2 mesh. Electrons that spread over more than a quarter of the atoms are the band's, and give no value. Atoms' shares and charges, lengths and harmonic wavenumbers are r²SCAN's. A free energy adds the ideal gas and three modes for each atom that comes or goes, and no other change in the film's vibrations or edges. To see whether the glass itself had relaxed, each full shell's form was undone, with any missing O put back in the best of up to 25 holes. A form one hop away wasn't, and may include such a gain. It's the end of one of the lowest few hops, and others may end lower. In, Ga and Zn count as bonded to O within 2.65, 2.35 and 2.5 Å, and to H within 2.45, 2.2 and 2.25. A bond to O is broken or made if it passes that by 0.15 Å on both sides. Coordinates are in Å from the O, the vacant site, the H or the middle of two H.", "film's_making": "The film is modelled by 8 cubic, periodic and stoichiometric cells of 168 atoms, with no surface and no hydrogen of their own. A learned potential cooled each from a melt, at 10 K/ps from 1,900 to 700 K, at no pressure. r²SCAN relaxed the cells to zero pressure, though a cube keeps a shear stress of about 1 GPa, and aged them: it put a vacancy (neutral, and +2) or a proton at each O, or a hydride beside each metal atom, relaxed, undid that and relaxed again, and kept any form that was over 0.04 eV lower with no O–O or metal–metal bond. A wider search can still find lower ones. A sputtered or ALD film isn't made so, and its structure may differ.", "known_errors": "At 34 sites r²SCAN's search was repeated with twice the effort and another seed. Of their 60 forms, 49 kept their energy within 0.05 eV. Seven came out lower, by up to 0.4 eV (about 30% of r²SCAN's gap), and four higher, by up to 0.75. Forms in five compositions were relaxed again in cells eight times as large, in r²SCAN at the lower cutoff and with no new search. Some bare vacancies then gave their electrons to the band, and fell by 0.4 to 1.5 eV (30% of r²SCAN's gap or more), so the small cell can hold forms that a film wouldn't. They were all three neutral ones whose filled level lay within 0.3 eV of the conduction edge, three of 13 from there to 0.7, and seven of nine at +1 within 0.6, but none of 13 deeper forms. With electrons kept at the defect, 39 levels moved by 0.05 eV (root mean square; 4% of that gap), and 81 formation energies by 0.06, but 20 others, in which more than five atoms move over 0.5 Å, by 0.18 (15%). At the same structures, 16 r²SCAN levels differed in VASP by 0.04 eV, and 40 formation energies by 0.07 (root mean squares; 3 and 5% of the gap). From each method's conduction edge, 29 levels lay on average 0.57 eV higher in r²SCAN than in the RPA with G₀W₀'s edge, and 0.40 higher in HSE06 (19 and 14% of G₀W₀'s gap). DD-PBE0's and HISS's differed from the RPA's by 2 and 5% of it (root mean squares), though their gaps are 17% wider.", "lab_check": "We found no measured energy of H₂ in such a film, so that is unchecked. In crystalline ZnO, r²SCAN's harmonic H–H stretch was 1.4% under the one that measured lines imply.", "cell": {"atoms": "In12 Ga36 Zn24 O96", "side_Å": 12.81, "film's_density_g/cm³": 5.48}, "site": "cell 2, site 167, an O that was chosen beside its cell's widest void", "cell's_gap_eV": {"r²SCAN": 1.63, "HSE06": 2.78, "DD-PBE0": 3.92, "HISS": 3.7, "HSE06, relaxed": 2.83}, "charges": [{"charge": "0", "starting_structures": "33, of which 5 went to another place or bonding", "hydrogen_is": "H₂", "hydrogen": [{"nearest_O_Å": 2.531, "other_H_Å": 0.747, "Bader_charge_e": -0.03}, {"nearest_O_Å": 2.307, "other_H_Å": 0.747, "Bader_charge_e": 0.01}], "from_the_chosen_site_Å": 2.63, "film's_change": {"furthest_move": "O by 0.07 Å"}, "atoms_within_3.5_Å_xyz": "H -0.26 0.08 -0.25; H 0.26 -0.08 0.25; O 2.21 0.09 1.48; O -0.37 -1.62 2.11; Zn -0.05 2.45 -1.25; O -2.68 -0.82 0.20; O 0.74 1.13 -2.49; O -1.91 1.35 -1.69; Ga -2.07 -0.95 1.94; Ga 2.21 0.18 -2.12; O -1.08 -1.68 -2.36; Ga 2.07 1.93 1.32; O 1.95 -1.63 -1.83; O 1.43 2.87 -0.07; Ga -3.17 0.80 -0.49; Ga 0.41 -2.65 -1.98; In -1.02 0.27 -3.31; O -1.85 0.68 2.87; In 1.29 -0.72 3.16", "H's_wavenumbers_cm⁻¹": [4315, 504, 471, 402, 362, 172], "formation_energy_eV": {"r²SCAN": 0.09, "HSE06": 0.2, "DD-PBE0": 0.19, "HISS": 0.16, "HSE06, relaxed": 0.2}, "to_add_for_a_free_energy_eV": {"for its H, against 0.05 bar of H₂": {"100 °C": 0.57, "250 °C": 0.77, "400 °C": 0.97}}}], "note_on_the_runs": "A run of rough relaxations has up to four, with the time of all and the steps of the longest.", "run_times": ["rough r²SCAN relaxations of a search, in our DFT code, 11 runs (168 to 170 atoms): 31 to 597 s each on 8 vCPUs (AMD EPYC).", "relaxations with a learned potential, and not DFT (170 atoms): 5 s on one shared H100.", "r²SCAN relaxation and single point, in our DFT code, 2 runs (168 to 170 atoms): 171 to 236 s each on 8 vCPUs (AMD EPYC).", "single points in HSE06, DD-PBE0, HISS, with the search for lower states, in our DFT code, 2 runs (168 to 170 atoms): 41 to 52 s each on one H200.", "HSE06 relaxation and single point, in our DFT code (170 atoms): 25 s on one H200.", "r²SCAN force constants by finite differences, in our DFT code (170 atoms): 404 s on 8 vCPUs (AMD EPYC).", "the molecule H₂ in each method, in our DFT code (2 atoms): 68 s on one H200.", "HSE06 relaxation and single point, in our DFT code (168 atoms): 20 s on one H100.", "single points in r²SCAN, HSE06, DD-PBE0, HISS, with the search for lower states, in our DFT code (168 atoms): 127 s on one H200.", "single points in HSE06, with the search for lower states, in our DFT code (168 atoms): 43 s on one H200."]}